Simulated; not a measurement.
{"formula": "MnNiPtGa", "space_group": "F-43m", "property": "magnetic ground state among collinear orders", "method": {"name": "r²SCAN", "program": "dft", "known_error": "On metals of V to Ni other than oxides and halides in our tests, it told rightly whether a magnet has a net moment or is an antiferromagnet in 82 of 96, made strong magnets' net moments 14% too large on average, and gave moments to 13 of 22 that have no magnetic order. Its competing phases and elements may have used any of our builds. Put on one zero, their energies agreed within 0.13 meV per atom in nine of ten, but about one magnetic run in fifty ended in another state."}, "notes": ["The moments are spins alone, and a site's is that within a sphere whose radius is about 0.4 of its atom's shortest bond.", "The values with spin–orbit coupling rest on a further run, with no atom moved and the spins started along c. All the others leave it out.", "Moments that are too large can reverse the polarisation's sign, as they do in iron.", "In our tests r²SCAN made most magnetic metals' net moments too large, a few by over half. A weak moment can be several times too large, and even a large one may not be real."], "caution": "Some of these results are doubtful; see the notes after them.", "values": {"magnetic_order": "ferromagnetic", "kind_of_order_is_decided_in_this_method": true, "net_moment_μB_per_formula_unit": 4.71, "magnetisation_T": 1.01, "site_moments_μB": {"Mn": 3.87, "Ni": 0.57, "Pt": 0.24}, "spin_polarisation_at_fermi_level_percent": -50, "with_spin_orbit": {"sizes_of_spin_moments_μB": {"Mn": 3.86, "Ni": 0.56, "Pt": 0.23}, "net_spin_moment_μB_per_formula_unit": 4.67}, "without_it_on_the_same_k_points": {"sizes_of_spin_moments_μB": {"Mn": 3.87, "Ni": 0.55, "Pt": 0.23}, "net_spin_moment_μB_per_formula_unit": 4.67}, "list_of_orders": [{"order": "parallel spins", "energy_meV_per_magnetic_atom": 0}, {"order": "spins opposed in 1/4 of the Mn–Mn pairs at 4.25 Å and half at 6.00 Å", "energy_meV_per_magnetic_atom": 25}, {"order": "spins opposed in 2/3 of the Mn–Mn pairs at 4.25 Å and 1/3 at 6.00 Å", "energy_meV_per_magnetic_atom": 33}, {"order": "spins opposed in half of the Mn–Mn pairs at 4.25 Å and all at 6.00 Å", "energy_meV_per_magnetic_atom": 35}]}, "structure": {"cell": {"a": 6.007}, "sites": [["Mn", "4a", 0, 0, 0], ["Ni", "4c", 0.25, 0.25, 0.25], ["Pt", "4d", 0.75, 0.75, 0.75], ["Ga", "4b", 0.5, 0.5, 0.5]], "relaxed_in": "r²SCAN", "starting_structure": "a calculated one from the Open Quantum Materials Database"}, "ground_state": {"method": "r²SCAN", "program": "dft", "energy_above_hull_meV_per_atom": 68}, "notes_on_the_results": {"notes": ["By their coarse meshes of k-points, the list's energies can be several meV off.", "The polarisation is averaged over about 0.1 eV, and is negative since it favours the minority spin.", "In a separate calculation of its elastic constants at 0 K, a strain lowered the structure's energy, so it came out mechanically unstable. These values are for it undistorted.", "This is the lowest state found from six collinear starts. The list's distances and energies, per Mn or Ni atom, are from rougher runs with fewer k-points, on the structure relaxed from parallel spins. With the two compared states relaxed and with the full k-points, the best other state of short period (spins opposed in half of the pairs at 4.25 Å and all at 6.00 Å) lies 32 meV per Mn or Ni atom higher. An order that turns over less often, as with two layers up and two down, or unevenly, as with one spin in four, lies closer to parallel spins, at +25 meV per Mn or Ni atom in the rougher runs, but isn't counted as the best other state. The list leaves out further states, from +44 up."]}}